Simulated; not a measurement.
{"formula": "Cu2HgSiSe2S2", "space_group": "C2", "property": "surface energy and band edges", "of": {"face": "(1 1 0)", "terminations": ["half a plane of Hg, with Se at 0.73 Å beneath it as cut", "half a plane of Hg, with S at 0.75 Å beneath it as cut"]}, "method": {"name": "r²SCAN on a slab, with HSE06 for the band edges that are marked so", "program": "dft", "known_error": "We haven't tested such a face's values against measurement."}, "notes": ["The cut leaves half of one plane on each side, and a face that ends in a whole plane can have very different values.", "The cut breaks 3.0 Cu–S (2.28 Å), 3.0 Cu–Se (2.44 Å), 3.0 Hg–S (2.61 Å) and 3.0 Hg–Se (2.66 Å) bonds per nm², for the two new faces together.", "The slab's two sides differ, so its energy and stress are their means, and any pair of numbers is in the order of the terminations.", "The slab is bare and stoichiometric. A learned potential (PET-OMat) chose its cut and starting positions, from which r²SCAN relaxed it, with its middle held. A reconstruction may have been missed.", "The values leave out spin–orbit coupling.", "The remaining notes are on the crystal's structure and ground state.", "r²SCAN puts Cu's and Ag's filled d levels too high, so such a compound's gap is typically 0.6 to 1.1 eV too narrow, and can close."], "caution": "Some of these results are doubtful; see the notes after them.", "values": {"mean_surface_energy_J_per_m2": 0.4, "ionisation_energy_eV": null, "electron_affinity_eV": null, "mean_tensile_surface_stress_averaged_over_directions_N_per_m": -0.3, "outer_atoms_move_out_from_slab_middle_A": [{"Hg": -0.92}, {"Hg": -1.05}]}, "structure": {"cell": {"a": 11.9, "b": 5.605, "c": 5.613, "beta": 117.3}, "sites": [["Cu", "4c", 0.2502, 0, 0.2799], ["Hg", "2a", 0, 0.506, 0], ["Si", "2b", 0, 0.0208, 0.5], ["Se", "4c", 0.1362, 0.79, 0.8533], ["S", "4c", 0.1277, 0.2273, 0.4072]], "relaxed_in": "r²SCAN", "starting_structure": "a calculated one from the Open Quantum Materials Database", "slab": {"atoms": 80, "thickness_A": 24.8, "surface_cell": {"a": 6.64, "b": 10.27, "gamma": 80.1}}}, "ground_state": {"method": "r²SCAN", "program": "dft", "energy_above_hull_meV_per_atom": 21, "magnetic_order": "none"}, "notes_on_the_results": {"notes": ["Once relaxed, the slab seems to have an electric field inside, which tilts its levels from one face to the other. So its levels are unreliable, and aren't given as values.", "Relaxing moves Hg atoms by up to 1.2 Å, so the values are of a face that has rearranged, and may no longer end as it was cut.", "Another cut of this face, which the learned potential puts about as low or lower, wasn't calculated to the end or failed a check."]}, "run_times": {"this_property": ["The learned potential PET-OMat, first guess at the structure, which DFT may not use (8 atoms): 11 s on 4 vCPUs (AMD EPYC).", "The learned potential PET-OMat, screening and relaxations of candidate slabs, 3 runs (at most 128 atoms): from 58 s (1 face) to 5.6 min (15 faces) on 16 vCPUs, summing to 7.5 min.", "r²SCAN relaxation in a fixed cell (24 atoms, 16 k-points, cell with vacuum, 5 steps): 88 s on 4 vCPUs (Intel Xeon 6975P-C).", "r²SCAN relaxation in a fixed cell, 7 runs (cell with vacuum): from 33 s (32 atoms, 16 k-points, 5 steps) to 3.2 min (80 atoms, 12 k-points, 6 steps) on 16 vCPUs, summing to 13 min.", "r²SCAN single point, 8 runs: from 16 s (8 atoms, 175 k-points) to 2.0 min (16 atoms, 105 k-points) on 4 vCPUs, summing to 6.3 min.", "r²SCAN single point, 20 runs: from 15 s (32 atoms, 25 k-points, cell with vacuum) to 6.3 min (80 atoms, 54 k-points, cell with vacuum) on 16 vCPUs, summing to 34 min.", "r²SCAN single point (48 atoms, 15 k-points, cell with vacuum): 4 s on one H100 GPU.", "r²SCAN single point with band energies, 4 runs (cell with vacuum): from 59 s (32 atoms, 25 k-points, bands at 28 k-points) to 4.0 min (80 atoms, 15 k-points, bands at 17 k-points) on 16 vCPUs (AMD EPYC), summing to 11 min.", "r²SCAN single point with band energies (8 atoms, 5×5×5 k-mesh, bands at 1 k-point): 17 s on 4 vCPUs (AMD EPYC).", "HSE06 single point with band energies (8 atoms, 5×5×5 k-mesh, bands at 5 k-points): 44 s on 16 vCPUs (AMD EPYC).", "HSE06 single point, 3 runs (cell with vacuum): from 68 s (24 atoms, 9 k-points) to 2.9 min (48 atoms, 6 k-points) on 16 vCPUs (AMD EPYC), summing to 6.8 min.", "Together these used 20 vCPU-hours and 4 s of an H100.", "These runs were for 6 cuts of its faces together."]}}